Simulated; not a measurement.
{"formula": "La2Pt4SbAs3", "space_group": "P-4m2", "property": "band gap", "method": {"name": "HSE06, without phonons or spin–orbit coupling, but for the values that name the coupling", "program": "dft", "known_error": "In our tests HSE06 closed several narrow gaps, of up to 0.3 eV, and an optical one of 0.75 eV. A zero can also be false where the real crystal has a lower symmetry."}, "values": {"band_gap_eV": 0.0, "band_gap_with_spin_orbit_eV": 0.0}, "structure": {"cell": {"a": 4.539, "c": 10.037}, "sites": [["La", "2g", 0, 0.5, 0.2364], ["Pt", "1a", 0, 0, 0], ["Pt", "1b", 0.5, 0.5, 0], ["Pt", "2g", 0, 0.5, 0.6298], ["Sb", "1c", 0.5, 0.5, 0.5], ["As", "1d", 0, 0, 0.5], ["As", "2g", 0, 0.5, 0.875]], "relaxed_in": "r²SCAN", "starting_structure": "a calculated one from the Alexandria database"}, "ground_state": {"method": "r²SCAN", "program": "dft", "energy_above_hull_meV_per_atom": 116, "band_gap_eV": 0.0, "band_gap_with_spin_orbit_eV": 0.0, "magnetic_order": "none"}, "notes_on_the_results": {"notes": ["When HSE06 is made self-consistent with spin–orbit coupling, there is still no gap."]}, "run_times": {"this_property": ["HSE06 single point with band energies (10 atoms, 72 k-points, bands at 5 k-points): 74 s on 16 vCPUs (Intel Xeon).", "r²SCAN+SOC single point with band energies (10 atoms, 128 k-points, with a search for the band edges over many further k-points): 60 s on 16 vCPUs (Intel Xeon).", "HSE06+SOC single point with band energies (10 atoms, 72 k-points, bands at 2 k-points): 6.9 min on 32 vCPUs (Intel Xeon).", "Together these used 4.3 vCPU-hours."]}}